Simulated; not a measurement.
{"formula": "CaYZnIn", "space_group": "P4mm", "property": "magnetic ordering temperature, exchange couplings and magnons", "method": {"name": "r²SCAN linear response, with a classical Monte Carlo", "program": "The DFT code and UppASD 6.0.2"}, "notes": ["The spins are turned slightly, with all the electrons free to relax, and the energy is mapped on E = −Σ J e·e over pairs of unit vectors, so a positive J favours parallel spins.", "The Curie–Weiss temperature is much rougher than an ordering temperature, and can have the wrong sign where couplings compete.", "A coupling's neighbours are the number of such pairs that an atom of its first site has, on average."], "caution": "Some of these results are doubtful; see the notes after them.", "structure": {"cell": {"a": 3.661, "c": 7.578}, "sites": [["Ca", "1a", 0, 0, 0], ["Y", "1a", 0, 0, 0.4647], ["Zn", "1b", 0.5, 0.5, 0.2472], ["In", "1b", 0.5, 0.5, 0.7267]], "relaxed_in": "r²SCAN", "starting_structure": "a calculated one from the Alexandria database"}, "values": {"curie_temperature_K": 51, "mean_field_temperature_K": 71, "curie_weiss_temperature_K": 71, "model_keeps_the_order": true, "magnon_bandwidth_meV": 261, "mean_spins_with_what_they_induce_μB": {"Y": 0.2}, "chief_couplings": [{"pair": "Y–Y", "distance_Å": 3.66, "neighbours": 4, "J_meV": 2.71}, {"pair": "Y–Y", "distance_Å": 5.18, "neighbours": 4, "J_meV": 0.92}, {"pair": "Y–Y", "distance_Å": 7.32, "neighbours": 4, "J_meV": 0.2}, {"pair": "Y–Y", "distance_Å": 8.19, "neighbours": 8, "J_meV": 0.2}, {"pair": "Y–Y", "distance_Å": 9.18, "neighbours": 8, "J_meV": 0.04}]}, "ground_state": {"method": "r²SCAN", "program": "dft", "energy_above_hull_meV_per_atom": 40, "magnetic_order": "ferromagnetic", "kind_of_order_is_decided_in_this_method": false}, "notes_on_the_results": {"notes": ["No d or f shell in it has a moment of over 0.25 μB, so the model takes the atoms with the largest moments for its spins. Such moments needn't act as rigid spins, so its temperatures may be far off.", "In this calculation it is a metal.", "All of one atom's couplings add up to: Y +18.4 meV. The model fades them out between 12 and 24 Å, and each sum is of the faded ones, though the chief couplings are given whole.", "In the model this order is stable against every small turn, so no spiral, canting or other order lies lower.", "Moments this small change their size as they turn, which the model leaves out, so the temperatures may be wrong by a factor of two or more.", "The magnons are from linear spin-wave theory without anisotropy, and the stiffness D of ħω = Dq² is 625 meV Å², the geometric mean of three principal values that run from 120 to 1400. That is an exchange stiffness A of 0.50 pJ/m. But the long waves depend too much on distant couplings for that to be given as a value. The higher magnons would be broadened by the electrons' spin flips. The model holds these small moments at a fixed size, so its magnons may be far off.", "The response is on a k-mesh of 1,000 points, with a smearing of 0.1 eV.", "A metal's distant couplings converge slowly. In our test on 142 metals of up to 16 atoms, by the force theorem, a k-mesh 1.5 times as fine, with the couplings faded out by 36 Å, changed the mean-field temperature by a median 1%. It changed those stiffnesses and magnon speeds that we would give as values by a median 3%, and one in ten by over 14%, and it reversed the order's stability against small turns in 9 of the metals.", "The remaining notes are on the crystal's structure and ground state.", "The magnetic order is undecided, since a rougher run with opposed spins, which are slight within the atomic spheres, ended near or below parallel spins and wasn't followed up. DFT often gives a metal weak moments that the real one lacks, so this one's may not be real."]}, "run_times": {"this_property": ["r²SCAN single point (4 atoms, 144 k-points, spin-polarised, light settings): 10 s on 4 vCPUs (AMD EPYC).", "r²SCAN single point with exchange couplings (4 atoms, 1,000 k-points, spin-polarised): 7.2 min on 4 vCPUs (Intel Xeon).", "UppASD, classical Heisenberg Monte Carlo temperature scan with the model's ground state and spin waves (1 spin and 283 couplings per cell, supercells of some thousands of spins): 3.3 min on 2 vCPUs (Intel Xeon).", "Together these used 36 vCPU-minutes."]}}